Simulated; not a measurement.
{"formula": "TiO2", "space_group": "I4_1/amd", "property": "a dopant's or impurity's charge states, levels and formation energy", "of": {"defect": "interstitial Al"}, "series": ["Guests between the atoms in TiO2 (I4_1/amd)", "Al between the atoms in different crystals"], "results": {"r²SCAN": {"method": {"name": "r²SCAN supercell at one k-point, searched from several starting structures in PBEsol, corrected for its size, and set against HSE06's band edges, with the energies of the states that are stable or nearly so from a larger supercell of 144 atoms", "program": "VASP 6.6.1 for the supercells and the alignment of the band edges, and our DFT code for the host's permittivities, gap in HSE06 and competing phases, with our own scripts for the search, the relaxations and the size correction", "known_error": "As it's run here, against 10 measured levels of interstitials (all in Si or Ge), this method was 0.08 eV off on average, or 7% of the gap (18% at worst), where guessing mid-gap is 27% off. Any that it didn't find in the gap (2) count as at its edge. That passed our mark. The tests of the method as it's run here weren't blind: the calculation, and our rules for which values count, were refined after results on those cases had been seen, though nothing was fitted to them. Formation energies were checked only for 8 interstitial 3d metals in Si, and were 0.43 eV (16%) from measured ones on average, and mostly too low.", "formation_energies": "They are VASP's, all lowered by 0.12 eV, which is our DFT code's difference from it on single points at a charge of +3, each with its own elements. That is because VASP's PAW files here are lighter."}, "values": {"host_band_gap_in_HSE06_eV": 3.63, "stable_charges": [3, 2, 1, 0], "further_charges_may_be_stable": true, "transition_levels": [{"charges": "+3/+2", "rests_on": "a hydrogen-like model with r²SCAN's band mass", "above_valence_band_eV": 3.59, "below_conduction_band_eV": 0.04, "kind": "shallow donor"}, {"charges": "+2/+1", "rests_on": "a hydrogen-like model with r²SCAN's band mass", "above_valence_band_eV": 3.62, "below_conduction_band_eV": 0.02, "kind": "shallow donor"}, {"charges": "+1/0", "rests_on": "a hydrogen-like model with r²SCAN's band mass", "above_valence_band_eV": 3.63, "below_conduction_band_eV": 0.0, "kind": "shallow donor"}], "formation_energy_with_fermi_level_at_valence_band_top_eV": {"+3": -10.11, "+2": -6.51, "+1": -2.9, "0": 0.73}, "formation_energy_with_fermi_level_in_mid_gap_eV": -4.66, "growth_for_these_energies": {"favours_the_defect": "most", "chemical_potentials_from_elements_at_0_K_eV": {"Al": -2.28}, "in_equilibrium_with": ["solid Ti₅O₉", "solid Al₂O₃ from the Materials Project"]}}, "bader_charges": {"method": "Bader's partition of r²SCAN's density in our DFT code, on VASP's structures and spins, in units of e. They are usually much smaller than formal charges.", "by_the_cell's_charge": {"+3": {"guest": 2.58, "nearest_neighbours": [{"element": "O", "count": 5, "mean_charge": -1.4, "in_the_perfect_crystal": -1.19}]}}}, "second_code": {"method": "Our DFT code repeated the stable states in r²SCAN as single points on VASP's structures and spins, with its own PAW files and its own energies of the elements. It then searched each for a lower electronic state, with the spin free and the atoms held. The structures, the band edges, any change in a larger supercell and any hydrogen-like estimate are taken from the first calculation, so those aren't checked.", "formation_energy_from_the_elements_in_mid_gap": {"VASP_eV": -6.82, "dft_eV": -6.94, "difference_as_percent": -1.8}, "search_by_charge": {"+3": "It found no state more than 0.05 eV lower."}}}, "HSE06": {"method": {"name": "HSE06 supercell at one k-point, with the atoms relaxed from where r²SCAN left them after a search in PBEsol, and corrected for its size, with r²SCAN's changes of energy in a larger supercell of 144 atoms", "program": "Our DFT code, after the semilocal runs in VASP 6.6.1, with our own scripts for the search, the relaxations and the size correction", "known_error": "As it's run here, against 9 measured levels of interstitials (all in Si or Ge), this method was 0.13 eV off on average, or 12% of the gap (28% at worst), where guessing mid-gap is 26% off. Any that it didn't find in the gap (2) count as at its edge. That missed our pass mark, since it lacked over a fifth of the levels. It gave no value for 1 more. The tests of the method as it's run here weren't blind: the calculation, and our rules for which values count, were refined after results on those cases had been seen, though nothing was fitted to them."}, "values": {"host_band_gap_eV": 3.67, "stable_charges": [3, 2, 1, 0], "further_charges_may_be_stable": true, "transition_levels": [{"charges": "+3/+2", "rests_on": "a hydrogen-like model with r²SCAN's band mass", "above_valence_band_eV": 3.63, "below_conduction_band_eV": 0.04, "kind": "shallow donor"}, {"charges": "+2/+1", "rests_on": "a hydrogen-like model with r²SCAN's band mass", "above_valence_band_eV": 3.65, "below_conduction_band_eV": 0.02, "kind": "shallow donor"}, {"charges": "+1/0", "rests_on": "a hydrogen-like model with r²SCAN's band mass", "above_valence_band_eV": 3.67, "below_conduction_band_eV": 0.0, "kind": "shallow donor"}]}}, "DD-RSH-CAM": {"method": {"name": "DD-RSH-CAM supercell at one k-point, with the atoms relaxed from where r²SCAN left them after a search in PBEsol, and corrected for its size, with r²SCAN's changes of energy in a larger supercell of 144 atoms", "program": "Our DFT code, after the semilocal runs in VASP 6.6.1, with our own scripts for the search, the relaxations and the size correction", "known_error": "As it's run here, against 9 measured levels of interstitials (all in Si or Ge), this method was 0.23 eV off on average, or 20% of the gap (54% at worst), and mostly too high, where guessing mid-gap is 26% off. Any that it didn't find in the gap (2) count as at its edge. That missed our pass mark, since it lacked over a fifth of the levels. It gave no value for 1 more. The tests of the method as it's run here weren't blind: the calculation, and our rules for which values count, were refined after results on those cases had been seen, though nothing was fitted to them."}, "values": {"host_band_gap_eV": 4.66, "stable_charges": null, "transition_levels": [{"charges": "+3/+2", "above_valence_band_eV": 4.45, "below_conduction_band_eV": 0.21}, {"charges": "+2/+1", "above_valence_band_eV": null, "below_conduction_band_eV": null}, {"charges": "+1/0", "above_valence_band_eV": null, "below_conduction_band_eV": null}], "capture_of_a_carrier": {"charge_before": 2, "captures": "hole", "zero_phonon_line_eV": 4.45, "relaxation_energy_eV": 1.09, "mean_phonon_energy_meV": 93, "huang_rhys_factor": 11.7, "classical_barrier_to_nonradiative_capture_eV": 2.61, "emission_peak_if_radiative_eV": 3.37, "emission_width_at_300_K_eV": 0.77}}}}, "agreement": "The functionals r²SCAN and HSE06 agree that this defect can turn positive (a donor level), and that it is stable at a charge of +3, +2, +1 and 0. A level counts here however deep it is, and needn't dope the crystal. Further charges may be stable in each. The defect has no settled list of charges in DD-RSH-CAM. Of the levels that can be compared, (+3/+2) differs most: r²SCAN, HSE06 and DD-RSH-CAM put it 99%, 99% and 95% of the way up their gaps, and differ by 4% of the gap. In r²SCAN and HSE06 it is taken as shallow, with a hydrogen-like model's depth. Levels that aren't settled in DD-RSH-CAM are left out of this comparison, and may differ more. These results aren't independent: the hybrids start from r²SCAN's structures and spins, or from each other's, and try no other charge, and r²SCAN takes HSE06's band edges.", "formation_energy_from_the_elements_in_mid_gap": {"about": "The guest comes from its element at 0 K, and any atom that it replaces returns to its own, so no compound limits their chemical potentials. The Fermi level is in the middle of HSE06's gap, and each method has its own lowest charge there. The elements have r²SCAN's structures and magnetic orders in each method, but for weak moments and moves worth under 0.05 eV, and any change that r²SCAN found in a larger supercell is added in each. Unless it's noted otherwise, the r²SCAN and rev-vdW-DF2 values are VASP's, shifted by our DFT code's difference from it on single points in r²SCAN. The HSE06 value comes from the same code and supercells as its levels, with no dispersion forces. The rev-vdW-DF2 value comes from single points in VASP on r²SCAN's structures and spins, at each charge within 0.5 eV of the lowest in r²SCAN. HSE06's and rev-vdW-DF2's formation energies haven't been checked against measurements.", "r²SCAN": {"program": "VASP, shifted towards our DFT code", "charge": 3, "energy_eV": -6.94}, "HSE06": {"program": "our DFT code", "charge": 3, "energy_eV": -7.3, "by_charge_with_fermi_level_at_valence_band_top_eV": {"+3": -12.81}}, "rev-vdW-DF2": {"program": "VASP, shifted towards our DFT code", "charge": 3, "energy_eV": -6.43}, "agreement": {"on_the_sign": "they agree", "spread_eV": 0.87, "spread_as_percent_of_the_mean_size": 13}}, "explaining_quantities": {"about": "These are for the first supercell, and the charges that came out stable, except those whose energy is only an estimate. Each functional relaxes from the last one's structure, and stops once it's predicted to gain under 8 meV more (16 in r²SCAN, after its first step), so distances may be a few hundredths of an Å off its own minimum, or still the last one's. One k-point can split bonds that should be equal, by as much as 6% for a soft centre in a narrow gap, and so a splitting of that size doesn't show a real distortion. A guest's move off its site may be false too. Orbitals are Kohn–Sham ones at the supercell's one k-point, which misses the band edges, and count from that functional's own valence-band top with no correction for the cell's charge, so they aren't transition levels. The nearest atoms needn't all be bonded.", "host_band_edges_on_r²SCAN's_structure_with_the_mean_potentials_aligned": {"r²SCAN": {"valence_band_top_eV": 0.0, "conduction_band_bottom_eV": 2.51}, "HSE06": {"valence_band_top_eV": -0.63, "conduction_band_bottom_eV": 3.0}}, "host_static_permittivity_in_r²SCAN_principal_values": [27.2, 58.1, 58.1], "r²SCAN": {"moments_and_shares": "within VASP's atomic spheres", "by_charge": {"+3": {"nearest_atoms_Å": {"O": [1.81, 1.81, 1.83, 1.83, 1.85]}, "largest_move_of_a_host_atom_Å": 0.55, "the_cell's_moment_μB": 0, "highest_filled_orbital": {"eV": -0.02, "percent_on_the_guest": 0}, "lowest_empty_orbital": {"eV": 2.94, "percent_on_the_guest": 0}}}}, "HSE06": {"moments_and_shares": "Hirshfeld's and Voronoi's, in our DFT code", "by_charge": {"+3": {"nearest_atoms_Å": {"O": [1.81, 1.81, 1.83, 1.83, 1.85]}, "largest_move_of_a_host_atom_Å": 0.57, "the_cell's_moment_μB": 0, "highest_filled_orbital": {"eV": 0.0, "percent_on_the_guest": 0}, "lowest_empty_orbital": {"eV": 4.17, "percent_on_the_guest": 0}}}}, "DD-RSH-CAM": {"moments_and_shares": "Hirshfeld's and Voronoi's, in our DFT code", "by_charge": {"+3": {"is_settled": false, "nearest_atoms_Å": {"O": [1.8, 1.8, 1.82, 1.82, 1.84]}, "largest_move_of_a_host_atom_Å": 0.59, "the_cell's_moment_μB": 0, "highest_filled_orbital": {"eV": 0.01, "percent_on_the_guest": 0}, "lowest_empty_orbital": {"eV": 5.14, "percent_on_the_guest": 0}}, "+2": {"is_settled": false, "nearest_atoms_Å": {"O": [1.8, 1.8, 1.81, 1.82, 1.83]}, "largest_move_of_a_host_atom_Å": 0.64, "the_cell's_moment_μB": 1, "moment_on_the_guest_μB": 0.0, "highest_filled_orbital": {"eV": 2.61, "percent_on_the_guest": 0}, "lowest_empty_orbital": {"eV": 5.07, "percent_on_the_guest": 0}}}}}, "structure": {"host": {"relaxed_in": "r²SCAN", "relaxed_by": "our DFT code", "origin_choice": 2, "cell": {"a": 3.778, "c": 9.58}, "sites": [["Ti", "4a", 0, 0.75, 0.125], ["O", "8e", 0, 0.25, 0.0823]], "starting_structure": "a measured one from the Crystallography Open Database"}, "defect_in_r²SCAN": {"supercell_vectors_Å": [[0.0, 0.0, 9.58], [-7.555, 7.555, 0.0], [-9.444, -1.889, 4.79]], "the_16_nearest_atoms_from_the_guest_by_charge_Å": {"+3": [["O", 0.0, -1.66, 0.72], ["O", 0.0, 1.66, 0.72], ["O", -1.83, 0.0, 0.05], ["O", 1.83, -0.01, 0.05], ["O", 0.0, 0.0, -1.85], ["Ti", 1.97, -0.03, -2.0], ["Ti", -1.97, 0.01, -2.01], ["Ti", 2.02, 1.99, 0.4], ["Ti", -2.02, -1.99, 0.4], ["Ti", -2.03, 2.0, 0.4], ["Ti", 2.02, -2.0, 0.41], ["O", 1.98, 1.88, -1.56], ["O", -1.97, -1.89, -1.56], ["O", 0.02, 0.0, 3.16], ["O", -1.98, 1.9, -1.56], ["O", 2.0, -1.9, -1.56]]}}}, "notes": {"on all the methods": ["Charges from +3 to +1 were calculated, in a supercell of 72 atoms whose images lie 9.6 Å apart. There, at one mean-value k-point, away from Γ, VASP relaxed 20 defect structures with PBEsol, and then, with r²SCAN, the best at each charge that the defect held. A relaxation stops, often at its first step in the second functional, once it is predicted to gain under 4 meV more in the first or 8 meV in the second (16 after its first step), and that gain is counted. One that runs out of steps may have up to 50 meV left. The size correction (after Kumagai and Oba) uses a static permittivity of 27 to 58 by axis. Of the structures in PBEsol, 12 began from random places, at a charge of +3. Where PBEsol left other forms near the best there, the lowest few were relaxed in r²SCAN too. That stage found no clearly lower state that is counted.", "Only its likeliest places and some random ones were calculated, so a lower one may have been missed.", "A guest that takes a host atom's site, and leaves that atom between the others, can count as this defect too, but the search often misses such forms. The values aren't compared with those of the two as separate defects, which may cost less.", "Only the nearest neighbours are listed, so longer bonds may be left out.", "Every value leaves out spin–orbit coupling, which in r²SCAN hardly changes the host's gap.", "The host was relaxed with its symmetry kept. On a coarser k-mesh that both codes took, VASP's gap with the supercell's PAW files differs from our DFT code's in HSE06 by −0.082 eV (−2.3%), and in DD-RSH-CAM by −0.095 eV (−2.1%). The conduction-band bottom is set by our DFT code's gap, so depths below it from VASP's cells would change by as much against VASP's own.", "DD-RSH-CAM's share of exact exchange comes from the electronic permittivity in r²SCAN, and wasn't made self-consistent. Fitted to the screening in the random-phase approximation on r²SCAN's bands, its inverse range is 1.39 Å⁻¹.", "The search can still miss a lower structure. In 91 settled defects of a random sample, twelve further random starting structures at each charge that they held lowered the least energy at some Fermi level by over 0.1 eV in 11, in r²SCAN's first supercell. The median of those falls was 0.4 eV (17% of the gap), and the largest 1.9 eV. Counting unstable charges too, 27 of 424 states fell by over 0.1 eV. This record's values include no such further random structures.", "To scale any error here, 0.1 eV is 2.8% of this crystal's gap in HSE06. The tests and other runs of ours that the methods' notes cite mostly used earlier builds of the programs."], "on r²SCAN": ["Aligned by the mean electrostatic potential, HSE06's valence-band top lies 0.63 eV below r²SCAN's, and its conduction-band bottom 0.49 eV above r²SCAN's, whose gap is 2.51 eV with the supercell's settings. Unless it is said below, a deep level stays put while those edges move, so its depth changes by that edge's shift.", "With r²SCAN, VASP also relaxed the states that are stable or nearly so in a larger supercell, of 144 atoms whose images lie 12.2 Å apart, and corrected them likewise. That changed their energies by +0.06 eV at +3. The results include those changes, while the structures are the first cell's. Any other charge takes the change of the nearest one that was repeated. Counting from the valence-band top, the first cell alone gave (+3/+2) shallow, about 0.038 eV from the conduction-band bottom by a hydrogen-like model; (+2/+1) shallow, about 0.017 eV from the conduction-band bottom by a hydrogen-like model; (+1/0) shallow, under 0.01 eV from the conduction-band bottom by a hydrogen-like model.", "The level (+3/+2) is shallow: no deeper state of its electron was found by a search that began in PBEsol, and a hydrogen-like model with a calculated band mass of 0.63 free-electron masses binds it by roughly 0.038 eV. The level (+2/+1) is shallow: no deeper state of its electron was found by a search that began in PBEsol, and a hydrogen-like model with a calculated band mass of 0.63 free-electron masses binds it by roughly 0.017 eV. The level (+1/0) is shallow: no supercell had that charge, and a hydrogen-like model with a calculated band mass of 0.63 free-electron masses binds it by under 0.01 eV.", "At a charge of +3, it has 5 O at 1.81 to 1.85 Å.", "From its element at 0 K, whatever else that would form, it costs 2.28 eV less.", "No run was made at a charge of 0, so a deeper state there isn't ruled out. No run was made at a negative charge, since the search stops where PBEsol shows no level of the defect's own for more electrons, so such a state isn't ruled out.", "O₂ is taken as no richer than at 1000 K and 1 bar, and all else is at 0 K. With the Fermi level less than 3.37 eV above the valence-band top its energy is below zero, so it would form until it had pushed the Fermi level back.", "In such a compound of Ti, HSE06's gap may be too wide as well as too narrow, and the levels' depths err with it. The edges' error also passes into the formation energies of charged states, and of those with a shallow or localised carrier.", "The chemical potentials rest on energies at 0 K in r²SCAN, by our DFT code, of the elements, the host and any competing phases, each relaxed within its symmetry and searched for lower magnetic states in small cells. Those phases were picked from lists of known and predicted crystals by earlier calculations and learned potentials' estimates, so one may have been missed. Unmeasured cells that seem to be only the host with a little of the guest weren't counted."], "on HSE06": ["Our DFT code then relaxed the perfect cell and two of the defect's structures in HSE06, on the same lattice. The perfect cell's atoms moved by up to 0.01 Å, which gained 0.06 eV, and the defect's structures were given the same moves beforehand. The valence-band top and the gap of 3.67 eV are HSE06's by our DFT code for the crystal's own cell, whose atoms were relaxed likewise, but on a k-mesh and with its symmetry kept. That widened the gap by 0.04 eV.", "At each structure's end our DFT code searched for a lower electronic state, with the net spin free. The atoms were held in that search, so it can miss a state that is lower only once they have moved. For the states that count it found none more than 0.03 eV lower.", "With r²SCAN, VASP also relaxed the states that are stable or nearly so in a larger supercell, of 144 atoms whose images lie 12.2 Å apart, and corrected them likewise. That changed their energies by +0.06 eV at +3. HSE06 wasn't run in that cell, and its energies at those charges are given the same changes. Any other charge takes the change of the nearest one that was repeated.", "As the Fermi level rises through the gap, the defect's charge goes from +3 to +2, then +1, then 0. (+3/+2) is shallow: no deeper state of its electron was found, and a hydrogen-like model with a calculated band mass of 0.63 free-electron masses binds it by roughly 0.038 eV. (+2/+1) is shallow: no deeper state of its electron was found, and a hydrogen-like model with a calculated band mass of 0.63 free-electron masses binds it by roughly 0.017 eV. (+1/0) is shallow: no supercell had that charge, and a hydrogen-like model with a calculated band mass of 0.63 free-electron masses binds it by under 0.01 eV. No negative state was found to be stable in the gap.", "Counting from the valence-band top, the study from r²SCAN's energies, in HSE06's gap of 3.63 eV on r²SCAN's structure, has (+3/+2) shallow, about 0.038 eV from the conduction-band bottom by a hydrogen-like model; (+2/+1) shallow, about 0.017 eV from the conduction-band bottom by a hydrogen-like model; (+1/0) shallow, under 0.01 eV from the conduction-band bottom by a hydrogen-like model.", "At a charge of +3, it has 5 O at 1.81 to 1.85 Å.", "In HSE06 some of the charge is in a band at a charge of +2, so that state is left out.", "The defect's own relaxation in HSE06 gained 0.02 eV at +3.", "No run was made at a charge of 0, so a deeper state there isn't ruled out. No run was made at a negative charge, since the search stops where PBEsol shows no level of the defect's own for more electrons, so such a state isn't ruled out.", "These further numbers aren't settled. A state at a charge of +2 isn't counted, since some of the charge is in a band. If it is counted, then by HSE06's own states, at +3 and +2, (+3/+2) lies 0.33 eV inside the conduction band. The energy of so spread an electron depends on the cell. At its one k-point, the perfect crystal's lowest empty level lies 0.46 eV above the conduction-band bottom, and the electron gains up to 0.16 eV by exchange with itself.", "A shallow level's depth isn't the hybrid's own, since the model takes the mass and permittivity that the study in r²SCAN used. In such a compound of Ti, HSE06's gap may be too wide as well as too narrow, and the levels' depths err with it."], "on DD-RSH-CAM": ["Our DFT code then relaxed the perfect cell and two of the defect's structures in DD-RSH-CAM, on the same lattice. The perfect cell's atoms moved by up to 0.03 Å, which gained 0.21 eV, and the defect's structures were given the same moves beforehand. The valence-band top and the gap of 4.66 eV are DD-RSH-CAM's by our DFT code for the crystal's own cell, whose atoms were relaxed likewise, but on a k-mesh and with its symmetry kept. That widened the gap by 0.09 eV. DD-RSH-CAM's share of exact exchange falls from 100% at short range to 17% at long range, which is the inverse of the crystal's electronic permittivity, and is half way between at 0.3 Å. Where a band edge is made of d levels whose shell isn't full, DD-RSH-CAM's gap can be far too wide: by 1 to 3 eV in the monoxides from MnO to NiO (Liu et al., 2020, J. Phys.: Condens. Matter 32, 015502). In our tests it is 0.7 eV too wide in TiO₂, whose shell is empty, and in LiCoO₂, whose cobalt has no moment, it is 6.5 eV where HSE06 gives 4.2.", "At each structure's end our DFT code searched for a lower electronic state, with the net spin free. The atoms were held in that search, so it can miss a state that is lower only once they have moved. For the states that count it found none more than 0.03 eV lower.", "With r²SCAN, VASP also relaxed the states that are stable or nearly so in a larger supercell, of 144 atoms whose images lie 12.2 Å apart, and corrected them likewise. That changed their energies by +0.06 eV at +3. DD-RSH-CAM wasn't run in that cell, and its energies at those charges are given the same changes. Any other charge takes the change of the nearest one that was repeated.", "As the Fermi level rises through the gap, the defect's charge seems to go from +3 to +2, then +1, then 0. (+3/+2) lies 4.45 eV above the valence-band top and 0.21 eV below the conduction-band bottom. (+2/+1) isn't settled: at a charge of +1, a further electron may well be held like the one before it, but this method can't show by how much. (+1/0) isn't settled: at a charge of +1, a further electron may well be held like the one before it, but this method can't show by how much. It isn't known whether the defect can turn negative.", "Counting from the valence-band top, the study from r²SCAN's energies, in HSE06's gap of 3.6 eV, has (+3/+2) shallow, about 0.038 eV from the conduction-band bottom by a hydrogen-like model; (+2/+1) shallow, about 0.017 eV from the conduction-band bottom by a hydrogen-like model; (+1/0) shallow, under 0.01 eV from the conduction-band bottom by a hydrogen-like model.", "At a charge of +3, it has 5 O at 1.80 to 1.84 Å. At a charge of +2, with one unpaired electron and 82% of the atoms' spin on one Ti, it has 5 O at 1.80 to 1.83 Å.", "The defect's own relaxation in DD-RSH-CAM gained 0.06 eV at +3 and 0.54 eV at +2.", "At a charge of +2 the defect can capture a hole from the valence-band top, which frees 4.45 eV. The atoms then move, by 1.1 amu^½ Å in mass-weighted distance, and give 1.09 eV to phonons, so the emission peaks at 3.37 eV. Of that relaxation, 0.43 eV is the correction for the cell's size, mostly for the ions' polarisation beyond it. The motion and its forces are only those within the cell. By the forces that set off that motion, the phonons' mean energy is 93 meV, and so the Huang–Rhys factor is 12. That makes the band 0.75 eV wide at half its height in the cold, and 0.77 eV at 300 K. The two states' parabolas cross 2.6 eV up, which is the classical barrier to capture without light. Any error in DD-RSH-CAM's gap passes into these energies. Stiff modes rule the phonons' mean energy, so the Huang–Rhys factor is a lower bound. This hybrid's light, as it's calculated here, wasn't checked against measurement."]}, "run_times": ["HSE06 single point, with a search for lower states, in our DFT code (72 atoms): 13 s on one H200.", "HSE06 relaxation, with a search for lower states, in our DFT code, 3 runs (72 to 73 atoms): 12 to 30 s each on one H200.", "HSE06 band edges of the host in our DFT code (6 atoms): 8 s on 16 vCPUs (AMD EPYC).", "HSE06 relaxation of the host's own cell in our DFT code (6 atoms): 70 s on 8 vCPUs (Intel Xeon).", "HSE06 band edges of the host in our DFT code (6 atoms): 18 s on 8 vCPUs (AMD EPYC).", "DD-RSH-CAM single point, with a search for lower states, in our DFT code, 2 runs (72 to 73 atoms): 11 to 23 s each on one H200.", "DD-RSH-CAM relaxation, with a search for lower states, in our DFT code, 3 runs (72 to 73 atoms): 13 to 65 s each on one H200.", "DD-RSH-CAM band edges of the host in our DFT code (6 atoms): 13 s on 16 vCPUs (AMD EPYC).", "DD-RSH-CAM relaxation of the host's own cell in our DFT code (6 atoms): 35 s on 8 vCPUs (AMD EPYC).", "DD-RSH-CAM band edges of the host in our DFT code (6 atoms): 32 s on 8 vCPUs (AMD EPYC).", "HSE06 single point of a reference in our DFT code (1 atoms): 11 s on 8 vCPUs (AMD EPYC).", "r²SCAN single point, with a search for lower states, in our DFT code, 2 runs (72 to 73 atoms): 39 s each on 8 vCPUs (AMD EPYC).", "r²SCAN single point of a reference in our DFT code (1 atoms): 3 s on 8 vCPUs (AMD EPYC)."]}